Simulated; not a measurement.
{"material": "amorphous Ge₅Se₆₃Te₃₂", "nominal_atomic_percent": {"Ge": 5.0, "Se": 63.0, "Te": 32.0}, "how_its_cells_were_made": "A learned potential (a NEP) cooled 6 melts of about 100 atoms (starting temperature 1200 K) at 0.7 K/ps, under 0.3 GPa, and another, PET-MAD, annealed them. VASP, in r²SCAN+rVV10 without spin, then relaxed each glass's atoms and volume at 0 K. The melts were cooled under a load, which was chosen to bring six trial glasses near their measured densities. So fast a quench leaves more disorder than a real glass has, and the composition may really crystallise or unmix.", "cell": "Number 5 of 6. One cell's values scatter about the glass's.", "atoms_in_the_cell": {"Ge": 5, "Se": 63, "Te": 32}, "structure": {"method": "A learned potential's quench, last relaxed in r²SCAN+rVV10 by our DFT code.", "cubic_cell_side_angstrom": 14.774, "positions_angstrom": {"Ge": [[1.81, 0.8, 13.56], [3.85, 13.94, 11.9], [5.33, 8.83, 12.08], [11.29, 6.33, 12.41], [8.39, 8.44, 12.74]], "Se": [[7.45, 9.55, 3.93], [1.66, 10.68, 8.28], [3.53, 6.91, 7.32], [6.6, 3.5, 0.32], [14.61, 11.45, 5.13], [3.46, 5.02, 12.19], [9.47, 3.35, 6.56], [12.04, 8.52, 5.04], [1.08, 13.19, 1.91], [13.48, 1.65, 0.9], [3.86, 3.13, 6.53], [6.58, 6.86, 12.55], [14.27, 1.39, 13.47], [13.27, 3.09, 6.16], [8.92, 8.67, 8.1], [12.18, 10.18, 8.8], [6.74, 0.45, 6.69], [3.32, 7.15, 2.26], [2.52, 1.06, 11.29], [12.51, 14.15, 6.13], [10.22, 13.97, 8.86], [11.92, 11.28, 12.82], [7.2, 10.35, 11.92], [5.67, 13.68, 1.56], [3.52, 11.67, 4.46], [9.63, 12.34, 2.11], [12.86, 7.84, 13.34], [10.12, 8.04, 11.2], [2.57, 13.29, 13.83], [7.48, 3.22, 12.84], [4.03, 12.15, 10.32], [2.42, 2.72, 8.36], [7.15, 6.14, 2.18], [11.39, 4.03, 0.3], [7.86, 3.54, 4.88], [5.71, 13.11, 6.99], [5.48, 2.29, 11.98], [14.65, 7.54, 9.89], [14.07, 1.23, 9.4], [12.37, 4.85, 10.89], [0.45, 9.95, 14.25], [12.27, 2.3, 8.05], [4.27, 3.58, 3.22], [9.06, 9.01, 0.18], [3.25, 1.97, 0.22], [12.91, 10.2, 1.7], [8.01, 2.14, 1.6], [5.71, 3.68, 8.0], [1.21, 4.5, 11.39], [9.01, 13.24, 4.73], [0.62, 11.43, 10.36], [9.76, 5.4, 13.97], [1.84, 9.0, 12.58], [13.35, 0.46, 4.28], [4.7, 6.57, 9.34], [6.0, 14.77, 12.58], [4.02, 8.72, 10.15], [3.85, 9.67, 13.75], [3.94, 5.79, 4.04], [9.32, 3.55, 2.91], [6.71, 6.68, 6.26], [9.71, 5.41, 7.66], [14.15, 6.45, 14.73]], "Te": [[0.98, 0.65, 7.67], [5.69, 7.92, 1.35], [2.4, 11.08, 2.3], [11.5, 13.56, 11.74], [14.75, 8.85, 7.74], [0.62, 5.91, 5.07], [5.0, 8.57, 5.96], [9.03, 11.64, 14.57], [14.34, 12.16, 13.28], [6.13, 1.38, 9.04], [0.28, 4.0, 3.03], [9.17, 2.28, 10.12], [0.88, 5.23, 9.02], [11.47, 2.65, 11.78], [2.8, 4.45, 14.56], [6.16, 11.9, 14.58], [12.88, 5.75, 6.2], [2.18, 2.26, 4.0], [8.39, 4.87, 9.89], [13.54, 12.48, 3.09], [6.37, 12.21, 9.28], [13.35, 12.45, 9.21], [5.92, 12.68, 3.86], [9.63, 10.99, 9.05], [8.34, 7.26, 4.39], [12.47, 5.94, 1.79], [9.95, 0.07, 13.76], [11.52, 14.57, 1.27], [11.94, 11.22, 5.45], [13.88, 8.48, 3.27], [9.95, 0.05, 6.47], [8.84, 10.64, 6.29]]}}, "density": {"method": "The volume that VASP's r²SCAN+rVV10 gave after the learned potential's quench.", "known_error": "It was about 4% under the measured density in 32 chalcogenide glasses and films.", "g_per_cm3": 4.85}, "thermal_conductivity": {"method": "Calculated by the harmonic theory of Allen and Feldman, in r²SCAN+rVV10 without spin, by our plane-wave PAW DFT code. That relaxed the cell's atoms again at its volume, to 0.003 eV/Å, and found its force constants by perturbation theory, at 300 eV and Γ. They were interpolated to 4×4×4 wavevectors, with the long-ranged forces of the Born charges. A mode's diffusivity sums its couplings to the others by the heat flux, and we gave that sum's delta function a Gaussian's standard deviation of 0.31 meV, which is four spacings of the lower half of the modes. The modes have Bose–Einstein statistics, and the structure is frozen at every temperature. Anharmonicity, the long free paths of sound waves, any electrons' heat and a film's interfaces are left out.", "known_error": "It usually reads low, and it failed its check on changes. For about 35 chalcogenide glasses and films at room temperature, it gave a median of about 0.75 of the measured value, and 0.6 to 1.15 for eight in ten. Most bulk selenides read about 0.7, as did Ge₂Sb₂Te₅, the best-measured film, while one laboratory's films and two Te-rich glasses mostly read high. It followed the changes among bulk Ge–Ga–Se glasses, but among like tellurides it did worse than assuming none. Other temperatures are unchecked, and many such glasses soften or crystallise below 600 K.", "at_300_k_w_per_m_k": 0.138, "along_x_y_and_z_at_300_k_w_per_m_k": [0.133, 0.131, 0.15], "by_temperature_w_per_m_k": {"100 K": 0.129, "150 K": 0.134, "200 K": 0.136, "250 K": 0.137, "300 K": 0.138, "400 K": 0.138, "500 K": 0.139, "600 K": 0.139}}, "dielectric_response": {"method": "Perturbation theory in r²SCAN+rVV10 by our DFT code, on one shifted k-point, with the ions' part from the harmonic modes at Γ. One soft mode can dominate that part in a cell.", "known_error": "These weren't checked against measurements, and defect levels in a quenched cell's gap can inflate them. In 99 chalcogenide cells the electronic constant was a median 6% above that of a method in VASP, and the static one 9%. In this cell, the program warned that the k-points may be too few for this response.", "electronic_dielectric_constant": 12.0, "static_dielectric_constant": 19.7, "mean_born_charges_e": {"Ge": 2.63, "Se": -0.73, "Te": 1.03}}, "run_times": ["r²SCAN+rVV10 relaxation, perturbation theory with a field and Allen–Feldman sums in our DFT code (100 atoms): 2,950 s on 16 vCPUs (AMD EPYC)."]}